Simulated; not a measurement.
{"formula": "YGa2Al2", "space_group": "I4/mmm", "property": "orbital make-up of the electronic states", "method": {"name": "r²SCAN, with Löwdin's projections of the states", "program": "our DFT code", "known_error": "In our tests on 61 crystals, our DFT code and VASP agreed within 0.05 eV on a centre and 1 point on a share nine times in ten, but another choice of orbitals often changes a share by 10 to 60% of itself, and typically moves a centre by 0.1 eV, or by 0.3 for an early metal's d and 0.7 for a metal's p."}, "notes": ["Our DFT code projects the states on free atoms' orbitals, made orthogonal by Löwdin's method, and our own script averages over energy, so counts and shares are approximate.", "A shell's centre is the mean energy of the middle 80% of its filled states, over all its element's atoms, and its marks are the means around their 10% and 90% points. Its count includes its share of the bonds, so a formally empty shell has one too.", "Energies are from the Fermi level, and states are counted down to −17 eV. A shell may have gaps between its marks, so its centre is a mean and needn't be a level. Weight in a distant band can pull a mark far out, and the centre too.", "Densities of states are of both spins, and are converged to about 5%, except beside narrow peaks and in dips. Those at the Fermi level are averaged over about 0.1 eV, so beside a steep edge they take in its tail.", "The rest of the states lies in shells that aren't named, such as most elements' outer s, or in no orbital, as between the atoms. Most metals' empty p shells aren't projected on, so their neighbours' counts and shares take in part of that weight.", "The d shell of Y is wide enough to take in part of the neighbours' states, so its weight in the filled states and at the Fermi level can be too high."], "structure": {"cell": {"a": 4.132, "c": 11.035}, "sites": [["Y", "2a", 0, 0, 0], ["Ga", "4e", 0, 0, 0.3898], ["Al", "4d", 0, 0.5, 0.25]], "relaxed_in": "r²SCAN", "starting_structure": "a calculated one from the Alexandria database"}, "values": {"filled_shells": {"Y 4d": {"electrons_per_atom": 2.1, "centre_eV": -2.54, "lower_mark_eV": -7.3, "upper_mark_eV": -0.3}, "Ga 4s": {"electrons_per_atom": 1.0, "centre_eV": -7.35, "lower_mark_eV": -10.3, "upper_mark_eV": -1.7}, "Ga 4p": {"electrons_per_atom": 2.4, "centre_eV": -3.75, "lower_mark_eV": -7.7, "upper_mark_eV": -1.1}, "Al 3p": {"electrons_per_atom": 2.0, "centre_eV": -4.55, "lower_mark_eV": -9.2, "upper_mark_eV": -1.4}}, "states_at_the_fermi_level_per_eV_per_atom": 0.41, "mean_states_per_eV_per_atom_in_ranges_from_the_fermi_level": {"−1.5 to 0 eV": 0.3, "−0.3 to 0 eV": 0.41, "0 to 0.3 eV": 0.36, "0 to 1.5 eV": 0.48}, "shares_at_the_fermi_level_percent": {"Y 4d": 35, "Ga 4p": 32, "Al 3p": 13, "Ga 4s": 9, "the rest": 11}, "states_at_the_fermi_level_per_eV_per_atom_of_its_element": {"Y 4d": 0.72, "Ga 4s": 0.088, "Ga 4p": 0.34, "Al 3p": 0.14}}, "ground_state": {"method": "r²SCAN", "program": "our DFT code", "energy_above_hull_meV_per_atom": 27, "magnetic_order": "none"}, "notes_on_the_results": {"notes": ["Within 1.5 eV of the Fermi level the density of states, per eV and atom and averaged over about 0.1 eV, is highest (0.69) at +1.15 eV. Within 1.5 eV of the Fermi level it is lowest (0.19) at −1.00 eV."]}, "run_times": {"this_property": ["Our DFT code, r²SCAN single point with density of states (5 atoms, 9×9×9 k-mesh, 17×17×17 k-mesh for the density of states): 25 s on 4 vCPUs (AMD EPYC)."]}}